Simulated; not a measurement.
{"step": "Hf(CH3O)(MeCp)2(CH3)* → Hf(cyclo[C(CH2)CHCHCHCH])(CH3O)(MeCp)(CH3)* + H*", "abbreviations": {"MeCp": "methylcyclopentadienyl, C6H7"}, "face": "HfN(100)", "about": "Part of a network of reactions for the thermal atomic layer deposition of HfN on itself. The slab was cut from the crystal at rev-vdW-DF2's lattice (a = 4.529 Å), and is 6.9 Å thick, with its lowest 50% of atoms held and Hf and N outermost. In rev-vdW-DF2 it had the lowest surface energy of 6 endings with the film's own formula, of 6 low-index faces that aren't polar, each in its smallest cell. In rev-vdW-DF2's tests of this slab with Cl, CO and an adatom, a finer k-mesh than the energies' moved an energy of adsorption by up to 0.02 eV (1.1%), a wider cell (where the site was the same) by 0.01 eV (0.6%), and more held layers by 0.07 eV (3.0%), where the percentages are of those energies' mean size. Its low work function can bring the program's warning of density in the vacuum, but 7.5 Å more vacuum moved the energies of NH₃, NH₂ and Br by at most 0.001 eV (0.1% of their binding). Vibrations are taken on a rigid slab, so by the reduced mass the stretch of a bond to one of its N, other than H's, can be a quarter or more too low.", "method": "Plane-wave PAW DFT in our DFT code. rev-vdW-DF2 made the structures and vibrations, from starts that learned potentials proposed, and r²SCAN+rVV10, optB88-vdW and RPBE are single points on those structures. optB88-vdW is close kin to rev-vdW-DF2, so their agreement shows little, and RPBE has no dispersion, so it binds large fragments too weakly. A star marks what is adsorbed. Each fragment is alone in its cell on a clean face, where a film that grows is crowded and rough. Energies are electronic, with no zero-point energy unless they say so. The slab is Hf60N60, with its lowest 60 atoms held, in a cell of 1.54 nm² by 27.5 Å, with a dipole correction. Its k-mesh is 2×2 shifted for structures and 3×3 shifted for energies, which are extrapolated from a Gaussian smearing of 0.2 eV. Each energy had a search for lower electronic states. rev-vdW-DF2's also tested for a magnet, and the other methods have spin only where it found one. Wavenumbers are with the slab held still, so by the reduced mass the stretch of a bond to one of its atoms is too low, by up to about half where that atom is much the lighter. Reactants and products are each at their lowest found, and apart, from runs that aren't among those timed here. For a metal complex that any cycle doses, a whole silane, H2, O2, O3 and N2O, that is only among the forms in which it lands from the gas. Free molecules and solids were relaxed in rev-vdW-DF2 too, in cells and meshes of their own, and each method has one cutoff for them and the slab. Atoms count as bonded within 1.22 times the sum of their covalent radii plus 0.1 Å, and hollows of different stacking aren't told apart.", "search": "The learned potential PET-MAD began 18 scans and 40 guesses with the bonds half made, and refined the lowest, which it also tried at 24 other places. Another learned potential climbed from 32 copies of the lowest tops. A second search began from a low pose of Hf(CH3O)(MeCp)2(CH3)* that DFT had relaxed. DFT tried 5 of the lowest paths, and a lower one may exist. Moves between sites and conformers are taken to be faster than the step. One calculator jumped between all these structures, which is the likely cause of any warning on its trajectory's energy.", "known_errors": ["Against 15 barriers of small molecules on Ru, Rh, Ir and NiAl, derived from measurements (three are those of functionals that match molecular beams, one of them RPBE), the mean absolute error was 0.41 eV (46% of the mean size) in rev-vdW-DF2, 0.50 (55%) in r²SCAN+rVV10, 0.35 (39%) in optB88-vdW and 0.16 (18%) in RPBE. On average rev-vdW-DF2 put the 7 from the gas 0.56 eV (77%) too low, the 5 splittings on the surface 0.29 eV (31%) too low and the 3 recombinations 0.28 eV (22%) too high. In rev-vdW-DF2, 29 differences between them of over 0.2 eV (0.87 on average) were 58% off, and 86% had the right sign. So rev-vdW-DF2 missed our pass mark (0.2 eV and 25%, with differences under 50% off and 85% right in sign). RPBE met it. Trends between faces are barely tested. No measured case had a halogen, a precursor or a large ligand, or was on Mo or a silicide.", "In all 26 whole reactions that were checked against tabulated enthalpies (of metal halides, carbonyls and RuO₄), all four methods put the way from the gaseous precursor to the film too far uphill, by a mean 1.6 to 1.9 eV a molecule (47% to 57% of the mean size). Their spread doesn't show this error, and how it's shared among the steps is unknown.", "A random 162 steps were searched again on PET-MAD alone, about three times as hard and from another seed. In rev-vdW-DF2 its top was over 0.1 eV lower (about 14% of a typical barrier) in 24, and that much higher in 11. Only 10 of the lower ones were converged saddles that lead to the products, and those were at most 0.5 eV lower.", "As a test of the program alone, VASP made r²SCAN+rVV10 single points on the same structures for 1099 steps of smaller fragments without spin. Its barriers differed from our DFT code's by a mean 0.004 eV (0.6% of their mean size), and by at most 0.03."], "outcome": "The top is a saddle that was converged on DFT's forces, with a negative curvature along its mode. DFT relaxations from its two sides gave the structures before and after it. Those could stop at 0.05 eV/Å, so either may be a shelf and no true minimum.", "top_above_the_reactants_eV": {"rev-vdW-DF2": 1.14, "r²SCAN+rVV10": 1.08, "optB88-vdW": 1.13, "RPBE": 1.42, "range": "0.34 eV, 29% of their mean size (0.06 eV without RPBE)"}, "top_above_the_free_molecule_eV": {"rev-vdW-DF2": -1.13, "r²SCAN+rVV10": -1.77, "optB88-vdW": -1.39, "RPBE": 1.71, "range": "3.48 eV, 232% of their mean size (0.64 eV without RPBE)", "signs": "differ, but only by RPBE's"}, "reaction_energy_eV": {"rev-vdW-DF2": -1.12, "r²SCAN+rVV10": -1.55, "optB88-vdW": -1.28, "RPBE": -0.7, "range": "0.85 eV, 73% of their mean size (0.43 eV without RPBE)", "signs": "agree"}, "rates": {"about": "By transition-state theory, at kT/h over the highest in free energy of the top and the two sides, with no tunnelling, diffusion or count of equivalent paths. Where two fragments meet, a constant is per site, and is to be multiplied by both coverages. The adsorbate's atoms vibrate harmonically on a rigid slab, with imaginary modes and those under 50 cm⁻¹ raised to that, which understates the entropy of what is loosely bound.", "°C": [200, 300, 400], "forward": {"rev-vdW-DF2_zero_point_change_to_the_top_eV": -0.16, "rev-vdW-DF2_prefactor_over_the_top_at_300_°C_per_s": "5.1e+11", "log10_rate_constant_per_s": {"rev-vdW-DF2": [1.3, 3.1, 4.4], "r²SCAN+rVV10": [2.0, 3.7, 4.9], "optB88-vdW": [1.4, 3.2, 4.5], "RPBE": [-1.7, 0.7, 2.3], "range": [3.7, 3.0, 2.6], "range_without_RPBE": [0.7, 0.6, 0.5]}}, "backward": {"rev-vdW-DF2_zero_point_change_to_the_top_eV": -0.05, "rev-vdW-DF2_prefactor_over_the_top_at_300_°C_per_s": "2.3e+13", "log10_rate_constant_per_s": {"rev-vdW-DF2": [-10.1, -6.0, -3.1], "r²SCAN+rVV10": [-14.1, -9.3, -5.9], "optB88-vdW": [-11.8, -7.3, -4.2], "RPBE": [-8.7, -4.8, -2.1], "range": [5.4, 4.5, 3.8], "range_without_RPBE": [4.0, 3.3, 2.8]}}, "from_the_gas": {"about": "Of an ideal gas that is trapped at every collision, and then either leaves or takes this step, on 15 sites a nm².", "collisions_per_site_and_s_at_10_Pa": [4100.0, 3700.0, 3500.0], "log10_chance_per_collision": {"rev-vdW-DF2": [0.0, 0.0, 0.0], "r²SCAN+rVV10": [0.0, 0.0, 0.0], "optB88-vdW": [0.0, 0.0, 0.0], "RPBE": [-24.5, -21.6, -19.5], "range": [24.5, 21.6, 19.5], "range_without_RPBE": [0.0, 0.0, 0.0]}}}, "in_rev-vdW-DF2": {"apart": {"Hf(CH3O)(MeCp)2(CH3)*": "Hf to 4 Hf and 1 N; C to 1 Hf (×3); H to 1 Hf; O to 1 Hf", "Hf(cyclo[C(CH2)CHCHCHCH])(CH3O)(MeCp)(CH3)*": "Hf to 4 Hf and 1 N; C to 1 Hf (×8); H to 1 Hf; O to 1 Hf", "H*": "H to 1 Hf"}, "along_the_path": {"before": {"eV_against_the_top_on_the_structures_mesh": -0.96, "parting_C6–H7_Å": 1.12, "bonded": "Hf to 4 Hf and 1 N; C to 1 Hf (×4); H to 1 Hf; O to 1 Hf"}, "top": {"eV_against_the_top_on_the_structures_mesh": 0.0, "parting_C6–H7_Å": 1.65, "bonded": "Hf to 4 Hf and 1 N; C to 1 Hf (×4); H to 1 Hf (×3); O to 1 Hf"}, "after": {"eV_against_the_top_on_the_structures_mesh": -1.33, "parting_C6–H7_Å": 3.72, "bonded": "Hf to 4 Hf and 1 N; C to 1 Hf (×4); H to 1 Hf (×2); O to 1 Hf"}}, "at_the_top": {"bonds_to_the_slab_Å": {"Hf1–N(s)": [2.25], "Hf1–Hf(s)": [3.23, 3.25, 3.29, 3.38], "C2–Hf(s)": [2.38], "C6–Hf(s)": [2.51], "H7–Hf(s)": [1.99], "H9–Hf(s)": [2.31], "C11–Hf(s)": [2.66], "C26–Hf(s)": [2.68], "H27–Hf(s)": [2.29], "O36–Hf(s)": [2.14]}, "own_bonds_Å": {"Hf1–C2": 2.48, "Hf1–H5": 2.3, "C6–C10": 1.44, "Hf1–C11": 2.7, "C10–C11": 1.47, "Hf1–C13": 2.36, "C11–C13": 1.49, "C13–C15": 1.43, "C10–C17": 1.42, "C15–C17": 1.39, "Hf1–C23": 2.67, "C19–C23": 1.5, "Hf1–C24": 2.56, "C23–C24": 1.41, "Hf1–C26": 2.47, "C24–C26": 1.43, "Hf1–C28": 2.53, "C26–C28": 1.43, "Hf1–C30": 2.61, "C23–C30": 1.43, "C28–C30": 1.41, "Hf1–O36": 2.17, "C32–O36": 1.41}, "bader_charge_e": -1.23, "bader_charges_e": {"Hf1": 1.99, "C2": -0.6, "C6": -0.2, "C10": -0.01, "C11": -0.38, "C13": -0.27, "C15": -0.06, "C17": -0.05, "C19": 0.04, "C23": -0.09, "C24": -0.13, "C26": -0.34, "C28": -0.14, "C30": -0.13, "C32": 0.51, "O36": -1.23}, "work_function_eV": {"clean": 2.87, "with_it": 2.81}, "d_band_centre_of_the_bonded_atoms_when_clean_eV": 1.44, "largest_move_of_a_slab_atom_Å": 0.17, "wavenumbers_cm-1": "1078i 56 61 64 81 89 106 109 115 126 140 154 156 178 179 205 219 225 240 251 266 270 299 309 317 331 336 360 384 397 432 482 549 568 587 591 598 624 627 664 700 744 763 777 809 821 832 854 859 882 913 916 925 951 953 964 1010 1019 1032 1036 1038 1049 1051 1067 1123 1142 1145 1197 1210 1222 1233 1269 1298 1313 1338 1350 1354 1368 1378 1379 1398 1415 1429 1434 1437 1442 1447 1455 1489 2844 2847 2847 2886 2893 2921 2925 2946 2955 2990 2996 3021 3026 3082 3092 3110 3120 3120 3138", "structure_Å": "Hf1 0.00 0.00 2.34; C2 -0.85 -2.34 2.37; H3 -1.89 -2.61 2.61; H4 -0.29 -3.27 2.19; H5 -0.43 -2.02 3.35; C6 2.80 -3.99 2.48; H7 1.57 -4.65 1.58; H8 2.84 -4.87 3.14; H9 3.78 -3.85 2.00; C10 2.30 -2.81 3.13; C11 2.28 -1.41 2.67; H12 3.21 -1.00 2.23; C13 1.73 -0.64 3.82; H14 2.12 0.34 4.09; C15 1.40 -1.58 4.84; H16 0.98 -1.33 5.82; C17 1.68 -2.86 4.40; H18 1.48 -3.79 4.95; C19 -0.04 1.60 5.75; H20 -0.65 1.52 6.67; H21 0.84 0.96 5.90; H22 0.30 2.64 5.68; C23 -0.85 1.21 4.56; C24 -1.13 2.02 3.44; H25 -0.72 3.01 3.24; C26 -2.06 1.33 2.58; H27 -2.74 1.85 1.89; C28 -2.37 0.09 3.22; H29 -3.06 -0.66 2.84; C30 -1.60 0.00 4.40; H31 -1.58 -0.84 5.08; C32 2.16 2.47 2.95; H33 2.06 3.53 2.69; H34 3.23 2.19 2.85; H35 1.87 2.34 4.01; O36 1.36 1.67 2.10; Hf(s) -1.84 1.10 -0.08; Hf(s) 1.31 1.89 -0.02; Hf(s) -1.05 -2.02 0.02; Hf(s) 2.10 -1.28 0.02; N(s) 0.15 -0.08 0.09; Hf(s) 2.77 -4.40 0.00"}}, "notes": ["Whatever has over nine atoms other than H is in a wider cell than the rest. Each energy is taken against its own cell's clean slab.", "In RPBE the reactant lies above the free molecule at this structure, so that method's rates here mean little."], "doubts": ["Some of these results are doubtful; see the notes after them."], "notes_on_the_results": {"doubts": ["Hf(cyclo[C(CH2)CHCHCHCH])(CH3O)(MeCp)(CH3)* has a ring that lies on the slab, and holds its Hf by only one carbon, so it's well on the way to splitting."]}, "run_times": ["a search for a fragment's poses with the learned potential PET-MAD (156 atoms): 1,834 s on 16 vCPUs (AMD EPYC).", "a search for a step's saddles with the learned potential PET-MAD, 2 runs (156 atoms): 2,398 to 2,577 s each on 16 vCPUs (AMD EPYC, Intel Xeon).", "rev-vdW-DF2 search for a saddle and its ends in our DFT code, with the learned potential PET-MAD choosing the steps, 2 runs (156 atoms): 3,273 to 3,614 s each on 16 vCPUs (AMD EPYC, Intel Xeon).", "rev-vdW-DF2 relaxation of a slab in our DFT code (120 atoms): 125 s on 16 vCPUs (AMD EPYC).", "a run of our DFT code that needed more memory, 2 runs (120 to 156 atoms): 345 to 350 s each on 16 vCPUs (AMD EPYC).", "rev-vdW-DF2 single point on a slab in our DFT code, with a search for lower electronic states, 2 runs (120 to 156 atoms): 539 to 1,102 s each on 32 vCPUs (AMD EPYC, Intel Xeon).", "r²SCAN+rVV10 single point on a slab in our DFT code, with a search for lower electronic states, 2 runs (120 to 156 atoms): 994 to 1,406 s each on 16 vCPUs (Intel Xeon).", "optB88-vdW single point on a slab in our DFT code, with a search for lower electronic states, 2 runs (120 to 156 atoms): 301 to 323 s each on 16 vCPUs (Intel Xeon).", "RPBE single point on a slab in our DFT code, with a search for lower electronic states, 2 runs (120 to 156 atoms): 226 to 319 s each on 16 vCPUs (AMD EPYC, Intel Xeon).", "rev-vdW-DF2 single point on a slab in our DFT code, with a search for lower electronic states (120 atoms): 122 s on 16 vCPUs (AMD EPYC).", "searches for saddles and their ends with a learned potential, and not DFT (156 atoms): 34 s on one shared H100.", "rev-vdW-DF2 force constants of an adsorbate by finite differences in our DFT code, 6 runs (156 atoms): 1,633 to 7,953 s each on 16 vCPUs (AMD EPYC, Intel Xeon)."]}